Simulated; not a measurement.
{"formula": "SrMgZn", "space_group": "P2_1/c", "property": "optical response and colour of a metal", "method": {"name": "r²SCAN", "program": "dft", "known_error": "In our tests on 21 metals, its reflectance near 633 nm missed the measured one by 4 percentage points in the median, but by 19 to 28 in copper, TiN and AuAl₂, and in an earlier test by 38 in VN."}, "notes": ["The spectrum is that of independent particles, without local fields or spin–orbit coupling. The free electrons' damping isn't calculated, but taken as 0.1 eV. The transitions between bands are smeared by 0.1 eV, and their lifetimes, which would smooth peaks and dips, are left out.", "A reflectance is a flat surface's at normal incidence, and the colour is that of its mirror reflection in daylight. They and ε are means over polarisations. The film is free-standing and has that mean ε, and the sunlight is AM1.5G. The sphere is far smaller than the wavelength, and a value for a range is a mean over photon energy.", "The lowest plasmon is taken as the first energy at which ε₁ rises through zero with an ε₂ under 2, or under 5 if that zero is sharp. The strongest peak of energy loss can lie far higher. Over 8 eV ε₁ often grazes zero, so the plasmon can be many eV wide, and another zero could have counted. Its energy hasn't been tested against measurement."], "caution": "The crystal's structure or ground state is in some doubt; see the notes after the results.", "values": {"unscreened_plasma_energy_of_free_electrons_eV": 3.27, "least_unscreened_plasma_energy_over_polarisations_eV": 2.68, "polarisation_of_plasmon_and_onset": "in the direction in which the crystal conducts best", "lowest_plasmon_eV": 9.77, "interband_onset_eV": null, "reflectance_percent": {"450 nm": 63, "550 nm": 70, "633 nm": 74, "650 nm": 74}, "permittivity_at_633_nm": {"ε1": -13, "ε2": 10}, "interband_ε2": {"0.5 eV": 112, "0.75 eV": 56, "1 eV": 36, "1.25 eV": 27, "1.5 eV": 19, "2 eV": 9.8, "3 eV": 5.0, "5 eV": 2.6}, "plasmonic_quality_−ε1/ε2_at_633_nm": 1.3, "colour_CIELAB": {"L*": 87, "a*": 0, "b*": 5, "C*": 5}, "sunlight_absorbed_by_an_opaque_piece_percent": 27, "daylight_through_a_10_nm_film_percent": 39, "width_of_hyperbolic_range_eV": 0.0, "absorption_of_a_small_sphere_in_water_um2_per_um3": {"400 to 700 nm": 29, "700 to 1350 nm": 4.1}, "mean_interband_ε2_from_800_to_2500_nm": 44}, "structure": {"cell": {"a": 6.887, "b": 6.092, "c": 8.602, "beta": 111.53}, "sites": [["Sr", "4e", 0.1756, 0.1079, 0.3715], ["Mg", "4e", 0.416, 0.6064, 0.303], ["Zn", "4e", 0.188, 0.6016, 0.5281]], "relaxed_in": "r²SCAN", "starting_structure": "a calculated one from the Alexandria database"}, "ground_state": {"method": "r²SCAN", "program": "dft", "energy_above_hull_meV_per_atom": 25, "magnetic_order": "none"}, "notes_on_the_results": {"notes": ["The free electrons' plasma energy is 3.27 eV (3.9 at 4° from a, 3.1 nearly perpendicular to the ab plane and 2.7 along b). The plasmon is given for light polarised in the direction in which the crystal conducts best. With the transitions between bands, the lowest plasmon lies at 9.77 eV, where that polarisation's ε₁ rises through zero and ε₂, with the free electrons' part, is 0.41.", "For light polarised in the direction in which the crystal conducts best, the ε₂ of the transitions between bands is already over 1 at 0.3 eV, the lowest energy that is looked at, so no onset is given. A clear window, in which it stays under 1 just above the plasmon, is looked for only where the plasmon lies under 5 eV.", "At 633 nm, depending on the polarisation, the reflectance runs from 72 to 77%, a contrast of 6 points by the unrounded values.", "The absorption of a small sphere of it in water has no strong, clear peak between 0.5 and 5 eV, but rises to 137 μm² per μm³ by 5 eV. The sphere's plasmon needs ε₁ near −3.5 and a small ε₂.", "The remaining notes are on the crystal's structure and ground state.", "Another structure of this formula, one built by analogy with a form of SrMgPt, in space group P4/nmm, lies 20 meV per atom below the crystal."]}, "run_times": {"this_property": ["r²SCAN single point with independent-particle optics (12 atoms, 180 k-points, 178 bands, k·p interpolation between the k-points): 70 s on 16 vCPUs (Intel Xeon)."]}}